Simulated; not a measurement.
{"formula": "AgInSe2", "space_group": "R3m", "property": "Seebeck coefficient against doping and temperature", "of": {"carriers": "holes"}, "method": {"name": "Boltzmann equation at a constant relaxation time, on r²SCAN's bands with spin–orbit coupling and without rVV10", "program": "The DFT code and BoltzTraP2 26.3.1", "known_error": "In our tests on six undoped semimetals at 300 K, it had the wrong sign in four, and missed the measured coefficients by 9 to 177 μV/K. In later tests with the DFT code on ScAs and WSi₂, whose bands overlap by over 1 eV, it had the right signs, and missed their small coefficients by up to 7 μV/K. Our only test on a doped crystal whose bands overlap by over 0.1 eV in r²SCAN was Cu₃SbSe₄, which is really a semiconductor, and there it missed measured coefficients by up to 340 μV/K."}, "notes": ["BoltzTraP2 interpolated the bands from 574 k-points that symmetry leaves distinct, and misses further points near the edges by about 1 meV.", "Each mass is that of one parabolic band with as many holes and the same conductivity or Seebeck coefficient. Those are of the holes alone, and count the undoped crystal's own among them.", "The values without an axis are for grains of all orientations side by side.", "While one sign of carrier conducts, the coefficient depends on how the relaxation time changes with energy, and not on its length. The second set of values has scattering in proportion to the density of states, which in doped crystals missed measurements by more, nearly always falling short, and sometimes had the wrong sign. Among undoped semimetals it had the measured sign in CoSi, NbP, NbAs, TaAs and ScAs, but on r²SCAN's bands not in Fe₂VAl.", "Doping only moves the Fermi level in the static crystal's bands, which is crude at 10²¹ per cm³. Phonon drag and polarons are left out, and whether the crystal can be so doped or so heated isn't calculated.", "The remaining notes are on the crystal's structure and ground state.", "r²SCAN+rVV10 puts Cu's and Ag's filled d levels too high, so such a compound's gap is typically 0.6 to 1.1 eV too narrow, and can close."], "caution": "Some of these results are doubtful; see the notes after them.", "structure": {"cell": {"a": 4.316, "c": 20.672}, "sites": [["Ag", "3a", 0, 0, 0], ["In", "3a", 0, 0, 0.4814], ["Se", "3a", 0, 0, 0.36], ["Se", "3a", 0, 0, 0.8666]], "relaxed_in": "r²SCAN+rVV10", "starting_structure": "a calculated one from the Alexandria database"}, "values": {"net_doping_per_cm3": [1e+18, 1e+19, 1e+20, 1e+21], "seebeck_coefficient_microvolt_per_K": {"300 K": [-32, -31, -21, 41], "600 K": [-25, -24, -14, 59], "900 K": [-17, -16, -7, 62]}, "seebeck_coefficient_with_scattering_by_density_of_states_microvolt_per_K": {"300 K": [-49, -48, -35, 51], "600 K": [-81, -80, -68, 52], "900 K": [-80, -79, -72, 31]}, "seebeck_coefficient_by_axis_microvolt_per_K": {"a": {"300 K": [-27, -26, -17, 42], "600 K": [-18, -17, -7, 61], "900 K": [-9, -9, 0, 65]}, "c": {"300 K": [-72, -72, -64, 25], "600 K": [-77, -77, -74, 33], "900 K": [-74, -74, -71, 23]}}, "conductivity_over_relaxation_time_1e18_per_ohm_m_s": {"300 K": [21, 21, 19, 32], "600 K": [26, 26, 25, 34], "900 K": [31, 31, 31, 38]}, "conductivity_over_relaxation_time_by_axis_1e18_per_ohm_m_s": {"a": {"300 K": [28, 28, 26, 45], "600 K": [34, 34, 34, 48], "900 K": [41, 41, 41, 53]}, "c": {"300 K": [6.6, 6.6, 5.7, 5.4], "600 K": [8.7, 8.6, 7.9, 6.5], "900 K": [11, 10, 9.9, 8.1]}}, "undoped_seebeck_coefficient_microvolt_per_K": {"300 K": -32, "600 K": -25, "900 K": -17}, "undoped_seebeck_coefficient_with_scattering_by_density_of_states_microvolt_per_K": {"300 K": -49, "600 K": -81, "900 K": -80}, "undoped_seebeck_coefficient_by_axis_microvolt_per_K": {"a": {"300 K": -27, "600 K": -18, "900 K": -10}, "c": {"300 K": -72, "600 K": -77, "900 K": -74}}, "undoped_conductivity_over_relaxation_time_1e18_per_ohm_m_s": {"300 K": 21, "600 K": 26, "900 K": 31}, "undoped_conductivity_over_relaxation_time_by_axis_1e18_per_ohm_m_s": {"a": {"300 K": 28, "600 K": 34, "900 K": 41}, "c": {"300 K": 6.7, "600 K": 8.7, "900 K": 11}}, "undoped_carriers_of_each_sign_per_cm3": {"300 K": 1.6e+20, "600 K": 2.4e+20, "900 K": 3.3e+20}, "fermi_level_below_the_valence_band_top_eV": {"300 K": [0.09, 0.1, 0.11, 0.24], "600 K": [0.09, 0.09, 0.11, 0.24], "900 K": [0.08, 0.08, 0.1, 0.24]}, "conductivity_mass_in_electron_masses": {"300 K": [0.63, 0.63, 0.66, 0.89], "600 K": [0.75, 0.75, 0.77, 0.89], "900 K": [0.82, 0.82, 0.83, 0.89]}, "seebeck_mass_in_electron_masses": {"300 K": [1.3, 1.3, 1.4, 1.5], "600 K": [1.4, 1.4, 1.4, 1.4], "900 K": [1.4, 1.4, 1.4, 1.4]}, "highest_power_factor_over_relaxation_time_1e10_W_per_m_K2_s": {"300 K": 5.4, "600 K": 12, "900 K": 15}, "doping_at_that_power_factor_per_cm3": {"300 K": 1e+21, "600 K": 1e+21, "900 K": 1e+21}, "seebeck_coefficient_at_that_power_factor_microvolt_per_K": {"300 K": 42, "600 K": 59, "900 K": 62}, "overlap_of_these_bands_eV": 0.15}, "ground_state": {"method": "r²SCAN+rVV10", "program": "dft", "energy_above_hull_meV_per_atom": 84, "magnetic_order": "none"}, "notes_on_the_results": {"notes": ["The undoped crystal's own electrons and holes change the coefficient by 10 μV/K or more up to 10²⁰ per cm³ at 300 K, up to 10²¹ at 600 K and up to 10²¹ at 900 K, and the second set's often at heavier doping and lower temperature too. Those values, of which some even have their sign reversed, hang on the overlap, and on giving electrons and holes the same relaxation time. r²SCAN can close a real gap. HSE06 gives these bands no gap.", "The bands have an overlap of 0.15 eV, against an overlap of 0.20 eV without spin–orbit coupling. A narrow gap or an overlap can change much with the method, and these results with it.", "Within 0.3 eV of their top, the valence bands have maxima at Γ (one valley), at the zone-boundary point k = (0, 0, 1.5) (one valley, 0.07 eV lower) and at the zone-boundary point k = (0, 0, 1.5) (one valley, 0.13 eV lower). Here k is in the reciprocal axes of the conventional cell. Valleys with a barrier of under 15 meV between them count as one.", "If the real crystal has a gap, even HSE06 may leave it too narrow or closed, since the structure was relaxed without one, which can move the bonds that set it.", "The undoped values hang on the overlap, and the coefficient above all on the assumption that electrons and holes have the same relaxation time.", "The highest power factor is sought among the dopings of 10¹⁷ to 10²¹ per cm³ that give the coefficient the carriers' own sign, and leave the Fermi level within 0.5 eV of the overlap. At 600 and 900 K it is still rising at one of those limits. At 300, 600 and 900 K its coefficient is under 100 μV/K in size, so the carriers' own conduction of heat would leave a poor thermoelectric.", "The remaining notes are on the crystal's structure and ground state.", "The crystal lies 84 meV per atom above another structure of this formula, a measured one (COD 1509409) in space group I-42d."]}, "run_times": {"this_property": ["r²SCAN single point, 2 runs (4 atoms): 6 s (108 k-points) and 27 s (2,048 k-points) on 4 vCPUs (AMD EPYC).", "r²SCAN single point with band energies, 3 runs (4 atoms, 500 k-points): from 8 s (bands at 11 k-points) to 20 s (bands at 213 k-points) on 4 vCPUs (AMD EPYC), summing to 37 s.", "r²SCAN single point with band energies (4 atoms, 500 k-points, bands at 663 k-points): 13 s on 16 vCPUs (AMD EPYC).", "r²SCAN+SOC single point with band energies, 4 runs (4 atoms, 500 k-points): from 19 s (bands at 98 k-points) to 53 s (bands at 267 k-points) on 16 vCPUs (Intel Xeon), summing to 2.2 min.", "BoltzTraP2, band interpolation and Boltzmann transport (4 atoms, 8 bands, 574 irreducible k-points): 27 s on 4 vCPUs (AMD EPYC).", "BoltzTraP2, band interpolation and search for valleys (4 atoms, 8 bands, 574 irreducible k-points): 27 s on 4 vCPUs (AMD EPYC).", "Together these used 47 vCPU-minutes."]}}